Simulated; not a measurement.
{"defect": "a vacancy of O", "passivant": "N", "place": "0.8 Å into the amorphous Al₂SiO₅ from interface 1, the Ga face, (0001), of GaN under Al₂SiO₅", "stack": "Al₂SiO₅ on GaN(0001)", "series": ["the passivants of one O vacancy (at O160, a vacancy of O) in a stack of Al₂SiO₅ on GaN(0001), by the passivant"], "model": "The clean cell has 275 atoms and is 11.5 × 11.5 Å in the plane. It repeats 13 Å of GaN and 11 Å of amorphous Al₂SiO₅, with no vacuum. The cell is a periodic stack of 13 Å of GaN(0001), at its own r²SCAN lattice in the plane, and 11 Å of amorphous Al₂SiO₅, of about 2.8 g/cm³. The channel's two faces have 14 Ga–O, 7 N–Al, 5 N–Si, 3 N–H and 1 Ga–H bonds. The film has just enough oxygen to close every shell. The learned potentials NEP89 and PET-MAD melted the film and cooled it over about 110 ps, with restraints that kept the faces' chosen bonds, the layers and a small dipole, and kept it from crystallising. It was chosen from several such quenches for a clean gap and a weak field in the channel, in r²SCAN. r²SCAN made and undid 12 defects in it, to let it settle, and relaxed its atoms and its period. A real interface has many local structures, and this is only one model.", "method": "Plane-wave PAW DFT in our DFT code, with waves that fade out about a cutoff of 510 eV and end at 561, the one k-point (¼, ¼, ¼) and 0.01 eV of Gaussian smearing. The meta-GGA r²SCAN and the screened hybrid HSE06 each relaxed all the atoms, at a fixed lattice. The learned potential PET-MAD, which knows no charge, relaxed 56 starts of the bare defect and 50 with the passivant, and proposed their forms. Rough neutral single points, and then the relaxed states' orbitals, suggested which charges could be stable with the Fermi level between about -0.8 and 4.8 eV on HSE06's scale below. No charge past ±4 was tried, nor past ±2 in a cell that differs from the clean one only by an O atom or an added H. r²SCAN relaxed the likeliest forms, and any that were built by rule, with the charge +2, +1 or 0 when bare and +4, +3, +2, +1, 0 or −1 with the passivant. In each charge that the bare defect or the passivated one held, it also relaxed any new form among the lowest two that another learned potential found from those forms and 32 or more distortions. For the bare and the passivated defect that search had two rounds, whose starts and forms are counted together, repeats included. The second had more and other distortions, and handed up to twice as many forms to r²SCAN. HSE06 relaxed the lowest of them, and further starts. Each charge's lowest state was then solved again with a free spin and a search for lower electronic states. A charge counts only if it stays at the defect, and its periodic images are removed by this study's own solution of Komsa and Pasquarello's model for layered dielectrics. The single points are only of the charges that HSE06 holds. So small a cell can't show a shallow level. A layer's band edges are calculated apart, in the same functional on a k-mesh, and lined up by the potential at its inner atoms. They are the bulk material's, and lack a thin layer's confinement, though a monolayer's are those of the lone sheet. A crystal's have r²SCAN's shift from spin–orbit coupling, which nothing else has, and a glass's lie in the tails of its bands. No energy has vibrations or temperature.", "known_errors": "Against 10 measured activation energies of H₂'s reaction with dangling bonds and of the H's loss, with zero-point terms, HSE06 was 0.35 eV off on average (16% of their size). That missed our marks, but beat predicting no change between like cases. The others' mean misses were: HISS 0.36 eV (17%), r²SCAN 0.39 eV (18%). At the Si and Ge of a channel, its barriers counted from H₂ in the gas were on average 0.33 eV too low (21%), and its energies to free an H atom 0.48 eV too high (18%). Some of the measured barriers count from H₂ dissolved in the oxide, which could move that first error by 0.1 eV (6%) either way. Those are all in Si, SiGe, SiC or SiO₂, and no other material's, passivant's or step's energy was checked. r²SCAN's anharmonic X–H stretches were on average 2.6% from 12 measured ones, some of them on free surfaces. That failed our check, as it did no better between like cases than predicting no change. Against 10 measured levels of dangling bonds at Si and SiC under SiO₂, HSE06 was 0.58 eV off on average (28% of the gap). That failed our check, as it did no better between like cases than predicting no change. On Si its +1/0 levels were on average 0.31 eV too low (28%), and its 0/−1 levels 0.13 eV too high (12%). On SiC those of a C adatom over a second-layer C, which may not be the measured centre, were 2.01 eV too high (62%). On the hollow site, which was tried afterwards, its +1/0 level was 0.43 eV too low (13%), and its 0/−1 level 0.92 eV too high (28%). Against 46 measured levels of main-group defects in bulk crystals, placed in the middle of such stacks' channels, HSE06 gave a value for 43, and was 0.13 eV off on average (7% of the gap). That missed our marks, but beat predicting no change between like cases. Against 24 measured levels of transition metals placed likewise, HSE06 was 0.18 eV off on average (13% of the gap). That passed our check. Against 9 measured levels in insulators, which are less surely assigned, HSE06 gave a value for 7, and was 0.54 eV off on average (8% of the insulator's calculated gap), mostly too low. That missed our marks, but beat predicting no change between like cases. Against 36 measured valence offsets at insulators, HSE06 was 0.73 eV off on average (36% of their size), mostly too low. That missed our marks, but beat predicting no change between like cases. HSE06's isotropic hyperfine couplings were a median of 22% from 9 measured ones. That missed our marks, but beat predicting no change between like cases. A 4×4 k-mesh moved r²SCAN's formation energies of seven defects by up to 0.03 eV (about 1%) in a stack on Si that is 12 Å wide, and a Si vacancy's by 0.18 eV (about 5%) in one of 11 Å. The search for forms had one round unless the method says two, and it can miss a lower one, above all in a glass. After one round, a harder search put some charge over 0.1 eV lower in r²SCAN in 18 of 70 random defects, by 0.55 eV on average (19% of those formation energies) and up to 1.3. After two, a third round did so in 8 of 50 others, by 0.47 eV on average (23% of those formation energies) and up to 1.0. A state with fewer than two unpaired electrons had our DFT code's light search for lower electronic states, and its standard one lowered none of 180 such states. In 139 defects, VASP's r²SCAN levels on the same structures differed by 0.02 eV on average (0.8% of the first layer's HSE06 gap). In 73 cases drawn at random, a wider search from another seed found a passivated form over 0.1 eV lower in r²SCAN for 21, by up to 3.44 eV (74% of its binding energy). In 69 cases, VASP's r²SCAN binding energy on the same structures differed by 0.03 eV on average (0.5%).", "notes": ["Bare: No vacancy was annealed. An ionic glass can close up around an ionised one, so charge +2 may reach lower forms, which would raise its levels. In two bulk cells of amorphous IGZO, anneals gained 0.5 to 0.9 eV, though much of that may have been the glass's own ageing.", "Bare: The defect may have further levels in its own layer's wider gap, since a charge whose orbital lies in the bands of GaN can't be kept on it here.", "With the passivant: The defect may have further levels in its own layer's wider gap, since a charge whose orbital lies in the bands of GaN can't be kept on it here.", "With the passivant: A level within about 1 eV of an edge of amorphous Al₂SiO₅ may be that of a carrier which the glass traps by itself, beside the defect.", "With the passivant: At a level outside the gap of GaN, one of the two charges would in time give its carrier to those bands. It stays at the defect here, since this thin cell's gap is wider or its own atoms hold it."], "conventions": "Edges, levels and orbitals count from each functional's own valence edge of GaN, where that layer comes nearest to the bare defect. A built-in field makes that edge vary with depth, which moves any energy that changes the charge. A binding energy is what it takes to remove the passivant, and a reaction energy is negative where passivation gives energy off. An energy at an edge or at mid-gap has the Fermi level there in GaN, and each defect in its lowest held charge. Atoms keep their numbers in the clean stack, added ones follow those, and z runs across the layers. Each near atom is at its periodic image nearest the defect, so a bond may cross the cell's edge. An IAO charge is an atom's charge in our DFT code's intrinsic atomic orbitals.", "band_edges_eV": {"HSE06": {"GaN": {"valence": 0.0, "conduction": 3.21}, "amorphous Al₂SiO₅": {"valence": -0.8, "conduction": 4.92}}, "HISS": {"GaN": {"valence": 0.0, "conduction": 4.06}, "amorphous Al₂SiO₅": {"valence": -1.04, "conduction": 5.72}}, "TASK": {"GaN": {"valence": 0.0, "conduction": 3.11}, "amorphous Al₂SiO₅": {"valence": -0.63, "conduction": 5.88}}, "r²SCAN": {"GaN": {"valence": 0.0, "conduction": 2.36}, "amorphous Al₂SiO₅": {"valence": -0.52, "conduction": 4.1}}, "G₀W₀ from HSE06, in the bulk crystal, on HSE06's scale, with no like correction to the defect's levels": {"known_error": "G₀W₀'s edges aren't shown to be better than the hybrids'. It has no vertex terms or vibrations, its gap of Si is 1.41 eV, or 26% over the 1.12 measured at room temperature, and a start from r²SCAN made seven crystals' gaps 6 to 15% narrower.", "GaN": {"valence": -0.8, "conduction": 3.11}}}, "binding_energy_eV": {"against a free N atom": {"with both in charge +2": {"HSE06": 2.36, "HISS": 2.21, "r²SCAN": 2.4}, "with both in charge +1": {"HSE06": 3.11, "HISS": 2.92, "r²SCAN": 3.11}, "with both in charge 0": {"HSE06": 5.06, "HISS": 5.28, "r²SCAN": 5.14}, "at the valence edge": {"r²SCAN": 2.4}, "at mid-gap": {"HSE06": 3.06, "HISS": 3.12, "r²SCAN": 3.5}, "at the conduction edge": {"HSE06": 6.12, "HISS": 6.69, "r²SCAN": 5.87}}}, "reaction_energy_at_mid-gap_eV": {"exchanging atoms with N₂ molecules": {"HSE06": 1.85, "HISS": 1.57, "r²SCAN": 1.29}, "from NH₃, giving off 3/2 H₂": {"HSE06": 2.96, "HISS": 2.8, "r²SCAN": 2.28}}, "effect on the gap of GaN": {"bare, it has a deep level in the gap; with the passivant, it has a deep level in the gap": ["HSE06", "HISS", "TASK", "r²SCAN"]}, "lowest_held_charges_as_the_Fermi_level_rises_through_that_gap": {"bare": {"HSE06": ["+2", "+1", "0"], "HISS": ["+2", "+1", "0"], "TASK": ["+2", "+1", "0"], "r²SCAN": ["+2", "+1", "0"]}, "passivated": {"HSE06": ["+2", "0", "−1"], "HISS": ["+3", "+2", "0", "−1"], "TASK": ["+2", "0", "−1"], "r²SCAN": ["+2", "0", "−1"]}}, "charge_transition_levels_eV": {"bare": {"+2/+1": {"HSE06": 2.48, "HISS": 2.94, "TASK": 1.88, "r²SCAN": 1.81}, "+1/0": {"HSE06": 2.73, "HISS": 3.28, "TASK": 2.22, "r²SCAN": 2.19}}, "passivated": {"+3/+2": {"HSE06": -0.22, "HISS": 0.08, "TASK": -0.69}, "+2/+1, which are never the lowest together in HSE06": {"HSE06": 1.73, "HISS": 2.23, "TASK": 1.09, "r²SCAN": 1.1}, "+2/0": {"HSE06": 1.26, "HISS": 1.57, "TASK": 0.61, "r²SCAN": 0.63}, "+1/0, which are never the lowest together in HSE06": {"HSE06": 0.78, "HISS": 0.92, "TASK": 0.12, "r²SCAN": 0.16}, "0/−1": {"HSE06": 2.15, "HISS": 2.65, "TASK": 1.67, "r²SCAN": 1.63}}}, "agreement_of_the_functionals": {"spread_of_the_binding_energy_at_mid-gap": "0.44 eV, or 14% of HSE06's binding energy", "all_give_the_reaction_with_the_elements_one_sign": true}, "bare_at_mid-gap_in_HSE06": [{"charge": "+2", "net_spin_moment_mu_B": 0, "atoms": [{"atom": "Al192", "bonds_angstrom": {"O197": 1.702, "O155": 1.774, "O159": 1.798, "O214": 1.86}, "bond_angles_degrees": [100.7, 108.7, 109.0, 110.1, 112.7, 114.8], "iao_charge": 1.36, "iao_charge_in_the_clean_stack": 1.37}, {"atom": "Ga145", "bonds_angstrom": {"N131": 1.87, "N130": 1.873, "N127": 1.875}, "bond_angles_degrees": [117.2, 118.5, 119.5], "iao_charge": 0.96, "iao_charge_in_the_clean_stack": 0.92}, {"atom": "Al212", "bonds_angstrom": {"O247": 1.671, "O249": 1.77, "O164": 1.821, "O161": 1.834}, "bond_angles_degrees": [94.9, 102.3, 107.6, 110.7, 111.3, 129.0], "iao_charge": 1.36, "iao_charge_in_the_clean_stack": 1.32}, {"atom": "O247", "bonds_angstrom": {"Al170": 1.662, "Al212": 1.671}, "bond_angles_degrees": [147.5], "iao_charge": -0.96, "iao_charge_in_the_clean_stack": -0.92}, {"atom": "Al265", "bonds_angstrom": {"O244": 1.724, "O201": 1.729, "O161": 1.823, "O157": 1.879}, "bond_angles_degrees": [95.0, 103.5, 107.5, 113.4, 116.3, 120.2], "iao_charge": 1.38, "iao_charge_in_the_clean_stack": 1.38}], "distances_across_the_defect_angstrom": {"Ga145–Al212": 4.04, "Al192–Ga145": 4.21, "Al192–Al212": 5.13}, "new_bonds_angstrom": {"O157–Al265": 1.88, "Al192–O214": 1.86}, "broken_bonds_angstrom": {"O247–Al265": 3.34}, "largest_move_of_a_host_atom_angstrom": {"within 5 Å": 1.19, "beyond": 0.58}, "localised_orbitals": [{"eV": 3.86, "spin": "both", "filling": 0.0, "share_on_the_near_atoms": 0.47, "largest_shares": {"Ga145": 0.24, "N127": 0.05, "N130": 0.04, "N131": 0.04}}], "included_correction_for_periodic_images_eV": 0.45}], "passivated_in_HSE06": [{"charge": "+3", "net_spin_moment_mu_B": 2, "atoms": [{"atom": "N276", "bonds_angstrom": {"O161": 1.236, "Al212": 1.91}, "bond_angles_degrees": [100.8], "iao_charge": -0.13}, {"atom": "O161", "bonds_angstrom": {"N276": 1.236, "Ga146": 2.072}, "bond_angles_degrees": [115.2], "iao_charge": -0.15, "iao_charge_in_the_clean_stack": -0.86}, {"atom": "Al212", "bonds_angstrom": {"O249": 1.693, "O247": 1.739, "O164": 1.742, "N276": 1.91}, "bond_angles_degrees": [104.1, 106.6, 107.2, 108.5, 112.8, 117.0], "iao_charge": 1.34, "iao_charge_in_the_clean_stack": 1.32}, {"atom": "Al265", "bonds_angstrom": {"O244": 1.728, "O201": 1.735, "O245": 1.818, "O247": 1.835}, "bond_angles_degrees": [94.2, 108.1, 109.4, 109.6, 110.3, 123.7], "iao_charge": 1.4, "iao_charge_in_the_clean_stack": 1.38}], "new_bonds_angstrom": {"O161–N276": 1.24, "Al192–O214": 1.83, "Al212–N276": 1.91, "O245–Al265": 1.82}, "broken_bonds_angstrom": {"O161–Al212": 2.46, "O161–Al265": 3.19}, "largest_move_of_a_host_atom_angstrom": {"within 5 Å": 1.28, "beyond": 0.33}, "hirshfeld_spins": {"N276": 0.99, "O161": 0.67}, "hyperfine_couplings_MHz": [{"atom": "O161", "isotope": "O-17", "isotropic": -37.6, "principal_values": [-94.2, -44.3, 25.7]}, {"atom": "Al212", "isotope": "Al-27", "isotropic": 55.7, "principal_values": [48.8, 49.6, 68.7]}, {"atom": "Ga145", "isotope": "Ga-69", "isotropic": -45.1, "principal_values": [-51.0, -50.7, -33.6]}, {"atom": "N276", "isotope": "N-14", "isotropic": 24.9, "principal_values": [-6.4, 31.9, 49.1]}], "localised_orbitals": [{"eV": 1.12, "spin": "down", "filling": 0.0, "share_on_the_near_atoms": 0.94, "largest_shares": {"N276": 0.37, "O161": 0.33, "Ga145": 0.07}}, {"eV": 2.2, "spin": "down", "filling": 0.0, "share_on_the_near_atoms": 0.96, "largest_shares": {"N276": 0.54, "O161": 0.26}}], "included_correction_for_periodic_images_eV": 1.0}, {"charge": "+2", "net_spin_moment_mu_B": 1, "atoms": [{"atom": "N276", "bonds_angstrom": {"O161": 1.385, "Al212": 1.866, "Ga145": 1.963}, "bond_angles_degrees": [68.8, 113.2, 136.2], "iao_charge": -0.3}, {"atom": "O161", "bonds_angstrom": {"N276": 1.385, "Al212": 1.88, "Ga146": 1.957}, "bond_angles_degrees": [67.8, 116.6, 140.7], "iao_charge": -0.4, "iao_charge_in_the_clean_stack": -0.86}, {"atom": "Al265", "bonds_angstrom": {"O244": 1.731, "O201": 1.738, "O247": 1.809, "O245": 1.829}, "bond_angles_degrees": [96.2, 108.0, 108.4, 109.5, 110.3, 122.9], "iao_charge": 1.4, "iao_charge_in_the_clean_stack": 1.38}], "new_bonds_angstrom": {"Ga145–N276": 1.96, "O161–N276": 1.39, "Al192–O214": 1.84, "Al212–N276": 1.87, "O245–Al265": 1.83}, "broken_bonds_angstrom": {"O161–Al265": 3.24}, "largest_move_of_a_host_atom_angstrom": {"within 5 Å": 1.28, "beyond": 0.71}, "hirshfeld_spins": {"N276": 0.64, "O161": 0.22}, "hyperfine_couplings_MHz": [{"atom": "N276", "isotope": "N-14", "isotropic": 43.6, "principal_values": [5.0, 6.7, 119.1]}, {"atom": "O161", "isotope": "O-17", "isotropic": -34.2, "principal_values": [-115.6, 4.6, 8.4]}, {"atom": "Ga145", "isotope": "Ga-69", "isotropic": -44.7, "principal_values": [-51.4, -49.9, -33.0]}, {"atom": "Al212", "isotope": "Al-27", "isotropic": -20.7, "principal_values": [-23.7, -21.3, -17.1]}], "localised_orbitals": [{"eV": 2.6, "spin": "down", "filling": 0.0, "share_on_the_near_atoms": 0.96, "largest_shares": {"N276": 0.6, "O161": 0.2}}], "included_correction_for_periodic_images_eV": 0.4}, {"charge": "+1", "net_spin_moment_mu_B": 0, "atoms": [{"atom": "N276", "bonds_angstrom": {"O161": 1.575, "Al212": 1.84, "Ga145": 1.905}, "bond_angles_degrees": [63.5, 109.2, 119.5], "iao_charge": -0.63}, {"atom": "O161", "bonds_angstrom": {"N276": 1.575, "Al212": 1.81, "Ga146": 1.847}, "bond_angles_degrees": [65.4, 112.6, 139.9], "iao_charge": -0.55, "iao_charge_in_the_clean_stack": -0.86}, {"atom": "Al265", "bonds_angstrom": {"O201": 1.724, "O244": 1.735, "O247": 1.792, "O245": 1.852}, "bond_angles_degrees": [98.3, 107.8, 107.9, 108.0, 111.2, 122.7], "iao_charge": 1.39, "iao_charge_in_the_clean_stack": 1.38}], "new_bonds_angstrom": {"Ga145–N276": 1.9, "O161–N276": 1.58, "Al192–O214": 1.85, "Al212–N276": 1.84, "O245–Al265": 1.85}, "broken_bonds_angstrom": {"O161–Al265": 3.12}, "largest_move_of_a_host_atom_angstrom": {"within 5 Å": 1.25, "beyond": 0.69}, "localised_orbitals": [{"eV": -0.06, "spin": "both", "filling": 1.0, "share_on_the_near_atoms": 0.87, "largest_shares": {"N276": 0.44, "O161": 0.12, "N127": 0.1}}, {"eV": 0.86, "spin": "both", "filling": 1.0, "share_on_the_near_atoms": 0.96, "largest_shares": {"N276": 0.59, "O161": 0.19}}], "included_correction_for_periodic_images_eV": 0.04}, {"charge": "0", "net_spin_moment_mu_B": 1, "atoms": [{"atom": "N276", "bonds_angstrom": {"Al192": 1.875, "Ga145": 1.88, "Al212": 1.954}, "bond_angles_degrees": [112.0, 115.2, 132.3], "iao_charge": -0.68}], "new_bonds_angstrom": {"Ga145–N276": 1.88, "Al192–N276": 1.87, "Al212–N276": 1.95}, "largest_move_of_a_host_atom_angstrom": {"within 5 Å": 0.11, "beyond": 0.03}, "hirshfeld_spins": {"N276": 0.77}, "hyperfine_couplings_MHz": [{"atom": "Ga145", "isotope": "Ga-69", "isotropic": -121.2, "principal_values": [-126.5, -121.8, -115.3]}, {"atom": "N276", "isotope": "N-14", "isotropic": 24.3, "principal_values": [-16.1, -15.6, 104.5]}, {"atom": "Al192", "isotope": "Al-27", "isotropic": -31.9, "principal_values": [-33.8, -32.6, -29.5]}, {"atom": "Al212", "isotope": "Al-27", "isotropic": -27.6, "principal_values": [-28.4, -28.1, -26.2]}], "localised_orbitals": [{"eV": 2.88, "spin": "down", "filling": 0.0, "share_on_the_near_atoms": 0.95, "largest_shares": {"N276": 0.72}}], "included_correction_for_periodic_images_eV": 0.0, "near_atoms_angstrom": {"N276": [0.0, 0.0, 0.0], "Al192": [-0.49, -1.65, 0.73], "Ga145": [0.05, -0.05, -1.88], "Al212": [0.67, 1.65, 0.81], "O249": [1.27, 0.66, 2.15], "O161": [-0.7, 2.6, -0.05], "O197": [-0.41, -1.47, 2.4], "O159": [0.78, -2.77, 0.12], "O164": [2.26, 1.87, -0.02], "O155": [-2.14, -2.05, 0.09], "N127": [-1.75, -0.57, -2.42], "N131": [0.52, 1.72, -2.51], "N130": [1.4, -1.35, -2.4], "O201": [-1.99, 1.76, 2.11], "O156": [-3.39, 0.32, 0.19], "Ga141": [-3.06, 0.67, -1.69], "Ga146": [-0.83, 2.94, -1.84]}}, {"charge": "−1", "net_spin_moment_mu_B": 0, "atoms": [{"atom": "N276", "bonds_angstrom": {"Al192": 1.778, "Ga145": 1.809, "Al212": 1.829}, "bond_angles_degrees": [110.5, 113.8, 133.4], "iao_charge": -1.09}, {"atom": "Al174", "bonds_angstrom": {"O270": 1.66, "O266": 1.79, "O171": 1.908, "O250": 1.986}, "bond_angles_degrees": [83.1, 87.7, 108.0, 114.1, 120.6, 129.9], "iao_charge": 1.37, "iao_charge_in_the_clean_stack": 1.35}, {"atom": "O211", "bonds_angstrom": {"Si215": 1.626, "Al261": 1.755}, "bond_angles_degrees": [121.5], "iao_charge": -0.91, "iao_charge_in_the_clean_stack": -0.88}, {"atom": "O219", "bonds_angstrom": {"Al261": 1.695, "Al178": 1.796}, "bond_angles_degrees": [133.1], "iao_charge": -0.93, "iao_charge_in_the_clean_stack": -0.91}, {"atom": "Al222", "bonds_angstrom": {"O263": 1.779, "O248": 1.828, "O267": 1.836, "O216": 1.84}, "bond_angles_degrees": [91.8, 97.2, 99.2, 103.2, 116.2, 142.9], "iao_charge": 1.37, "iao_charge_in_the_clean_stack": 1.36}, {"atom": "Al246", "bonds_angstrom": {"O226": 1.736, "O218": 1.753, "O193": 1.801, "O203": 1.826}, "bond_angles_degrees": [95.5, 98.6, 102.2, 102.3, 108.6, 143.8], "iao_charge": 1.36, "iao_charge_in_the_clean_stack": 1.35}, {"atom": "O260", "bonds_angstrom": {"Si215": 1.599, "Al243": 1.782}, "bond_angles_degrees": [142.7], "iao_charge": -0.9, "iao_charge_in_the_clean_stack": -0.86}], "new_bonds_angstrom": {"Ga145–N276": 1.81, "Al192–N276": 1.78, "Al206–O249": 2.01, "Al212–N276": 1.83}, "broken_bonds_angstrom": {"Al174–O211": 2.53, "O219–Al222": 2.54, "Al246–O260": 2.54}, "largest_move_of_a_host_atom_angstrom": {"within 5 Å": 0.57, "beyond": 0.31}, "localised_orbitals": [{"eV": 0.19, "spin": "both", "filling": 1.0, "share_on_the_near_atoms": 0.59, "largest_shares": {"N276": 0.28, "N131": 0.07, "Ga145": 0.06, "N127": 0.05}}, {"eV": 1.58, "spin": "both", "filling": 1.0, "share_on_the_near_atoms": 0.96, "largest_shares": {"N276": 0.71}}], "included_correction_for_periodic_images_eV": 0.13}], "higher_forms_with_the_passivant": {"charge +2": {"r²SCAN": [{"eV_higher": 1.35, "net_spin_moment_mu_B": 1, "new_bonds_angstrom": {"Ga145–N276": 2.09, "O161–N276": 1.4, "Al192–O214": 1.86, "Al212–N276": 1.86}, "broken_bonds_angstrom": {"O161–Al212": 2.49}}, {"eV_higher": 1.54, "net_spin_moment_mu_B": 1, "new_bonds_angstrom": {"N127–N276": 1.4, "Ga141–N276": 1.91, "Ga145–N276": 1.87, "Al192–O214": 1.86}, "broken_bonds_angstrom": {"N127–Ga141": 2.75}}, {"eV_higher": 1.89, "net_spin_moment_mu_B": 1, "new_bonds_angstrom": {"N127–N276": 1.44, "Ga145–N276": 1.85, "Al192–N276": 1.98}, "broken_bonds_angstrom": {"Ga112–N127": 2.85}}]}, "charge +1": {"r²SCAN": [{"eV_higher": 0.67, "net_spin_moment_mu_B": 0, "new_bonds_angstrom": {"Ga145–N276": 1.96, "O161–N276": 1.63, "Al192–O214": 1.87, "Al212–N276": 1.82}}, {"eV_higher": 0.88, "net_spin_moment_mu_B": 0, "new_bonds_angstrom": {"Ga145–N276": 1.97, "O157–Al265": 1.87, "O161–N276": 1.65, "Al192–O214": 1.88, "Al212–N276": 1.86}, "broken_bonds_angstrom": {"O247–Al265": 3.02}}, {"eV_higher": 1.0, "net_spin_moment_mu_B": 0, "new_bonds_angstrom": {"Ga145–N276": 1.86, "Al192–N276": 1.88, "Al212–N276": 1.95}}]}, "charge 0": {"r²SCAN": [{"eV_higher": 0.44, "net_spin_moment_mu_B": 1, "new_bonds_angstrom": {"Ga145–N276": 1.88, "Al170–O244": 1.9, "O171–Al230": 2.15, "Al192–N276": 1.83, "Al206–O249": 1.87, "Al212–N276": 1.83, "Si215–O247": 1.73}, "broken_bonds_angstrom": {"Al170–O247": 3.49, "O171–Al174": 3.09, "O219–Al222": 2.61}}, {"eV_higher": 1.33, "net_spin_moment_mu_B": 1, "new_bonds_angstrom": {"Ga145–N276": 1.86, "Al192–O249": 2.13, "Al192–O270": 2.05, "Al192–N276": 1.88, "Al212–N276": 1.91}, "broken_bonds_angstrom": {"O155–Al192": 3.4}}]}}, "run_times": ["r²SCAN relaxation in our DFT code, 20 runs (274 to 275 atoms): 105 to 549 s each on 16 vCPUs (AMD EPYC, AMD EPYC 9755, Intel Xeon).", "search of the defect's forms with the learned potential PET-MAD, 4 runs (274 to 275 atoms): 191 to 377 s each on 16 vCPUs (AMD EPYC, Intel Xeon).", "r²SCAN single point with a search for lower states in our DFT code, 4 runs (274 to 275 atoms): 134 to 384 s each on 16 vCPUs (AMD EPYC, AMD EPYC 9755, Intel Xeon).", "r²SCAN rough single points on the proposed forms in our DFT code, 8 runs (274 to 275 atoms): 54 to 201 s each on 16 vCPUs (AMD EPYC, AMD EPYC 9755, AMD EPYC 9R45, Intel Xeon).", "relaxations with a learned potential, and not DFT, 16 runs (274 to 275 atoms): 7 to 26 s each on one shared H100.", "HSE06 relaxation in our DFT code, 4 runs (274 to 275 atoms): 405 to 845 s each on 16 vCPUs (AMD EPYC, Intel Xeon).", "HSE06 single point with a search for lower states in our DFT code (275 atoms): 43 s on one H200.", "HSE06 relaxation in our DFT code (274 atoms): 668 s on 32 vCPUs (AMD EPYC).", "HSE06 single point with a search for lower states in our DFT code, 3 runs (274 atoms): 639 to 1,022 s each on 32 vCPUs (AMD EPYC).", "HISS single point with a search for lower states in our DFT code, 3 runs (274 atoms): 932 to 1,502 s each on 32 vCPUs (AMD EPYC, Intel Xeon).", "HISS single point with a search for lower states in our DFT code, 6 runs (275 atoms): 69 to 175 s each on one H100.", "TASK single point with a search for lower states in our DFT code, 4 runs (274 to 275 atoms): 131 to 632 s each on 16 vCPUs (AMD EPYC, Intel Xeon).", "r²SCAN relaxation in our DFT code, 39 runs (275 atoms): 12 to 35 s each on one H100.", "r²SCAN single point with a search for lower states in our DFT code, 6 runs (275 atoms): 13 to 18 s each on one H100.", "HSE06 relaxation in our DFT code, 8 runs (275 atoms): 16 to 43 s each on one H100.", "HSE06 single point with a search for lower states in our DFT code, 6 runs (275 atoms): 41 to 94 s each on one H100.", "TASK single point with a search for lower states in our DFT code, 5 runs (275 atoms): 14 to 36 s each on one H100."]}